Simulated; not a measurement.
{"formula": "BaCaMgSe3", "space_group": "Cmcm", "property": "Bader charges", "method": {"name": "r²SCAN+rVV10, with Bader's analysis of the density", "program": "our DFT code", "known_error": "In our tests on over 100 crystals, our DFT code's and VASP's mean charges of an element differed by 0.01 e in the median, and by about 0.3 e at most, in perchlorates, where our DFT code's match a calculation with all the electrons."}, "notes": ["Sites are numbered by element in the order of the structure's list, and are given only where an element's atoms differ by 0.05 e or more.", "A Bader charge is not an oxidation state: in a salt it's usually smaller, and in an alloy it also counts how the atoms share the space.", "Our own script averages the atoms' charges, and gives any maximum of the density on a bond between two like atoms of a non-metal or metalloid to those atoms.", "The remaining notes are on the crystal's structure and ground state.", "The gap in r²SCAN+rVV10 is typically 20 to 30% too narrow, by our tests."], "structure": {"cell": {"a": 4.317, "b": 14.26, "c": 10.95}, "sites": [["Ba", "4c", 0, 0.2504, 0.25], ["Ca", "4a", 0, 0, 0], ["Mg", "4c", 0, 0.5292, 0.25], ["Se", "4c", 0, 0.927, 0.25], ["Se", "8f", 0, 0.3648, 0.5659]], "relaxed_in": "r²SCAN+rVV10", "starting_structure": "a calculated one from the Open Quantum Materials Database"}, "values": {"mean_charges_e": {"Ba": 1.48, "Ca": 1.48, "Mg": 1.63, "Se": -1.53}, "charges_of_unlike_sites_e": {"Se1": -1.58, "Se2": -1.51}, "mean_basin_volumes_Å3": {"Ba": 28.1, "Ca": 13.7, "Mg": 6.3, "Se": 40.2}}, "ground_state": {"method": "r²SCAN+rVV10", "program": "our DFT code", "energy_above_hull_meV_per_atom": 49, "magnetic_order": "none"}, "run_times": {"this_property": ["Our DFT code, r²SCAN+rVV10 single point with Bader charges (12 atoms, 108 k-points): 32 s on 4 vCPUs (AMD EPYC)."]}}